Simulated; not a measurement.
{"formula": "Hf2CoIr", "space_group": "P4/mmm", "property": "magnetic ground state among collinear orders", "method": {"name": "r²SCAN", "program": "dft", "known_error": "On metals of V to Ni other than oxides and halides in our tests, it told rightly whether a magnet has a net moment or is an antiferromagnet in 82 of 96, made strong magnets' net moments 14% too large on average, and gave moments to 13 of 22 that have no magnetic order. Its competing phases and elements may have used any of our builds. Put on one zero, their energies agreed within 0.13 meV per atom in nine of ten, but about one magnetic run in fifty ended in another state."}, "notes": ["The moments are spins alone, and a site's is that within a sphere whose radius is about 0.4 of its atom's shortest bond.", "The values with spin–orbit coupling rest on a further run, with no atom moved and the spins started along c. All the others leave it out.", "Moments that are too large can reverse the polarisation's sign, as they do in iron.", "r²SCAN puts the magnetic metals Cr, Fe and Co too low in energy beside many of their compounds, so one that has been made can seem unstable, most of all where that element is among its competing phases.", "In our tests r²SCAN made most magnetic metals' net moments too large, a few by over half. A weak moment can be several times too large, and even a large one may not be real."], "caution": "Some of these results are doubtful; see the notes after them.", "values": {"magnetic_order": "ferrimagnetic", "kind_of_order_is_decided_in_this_method": true, "net_moment_μB_per_formula_unit": 0.13, "magnetisation_T": 0.023, "site_moments_μB": {"Hf": [0.06, -0.06], "Co": [1.61, -1.61], "Ir": 0.17}, "spin_polarisation_at_fermi_level_percent": -3, "with_spin_orbit": {"sizes_of_spin_moments_μB": {"Co": 1.63, "Ir": 0.2}, "net_spin_moment_μB_per_formula_unit": 0.17}, "without_it_on_the_same_k_points": {"sizes_of_spin_moments_μB": {"Co": 1.62, "Ir": 0.21}, "net_spin_moment_μB_per_formula_unit": 0.18}, "list_of_orders": [{"order": "parallel spins", "energy_meV_per_magnetic_atom": 0}, {"order": "the ground state's order (spins opposed in none of the Co–Co pairs at 3.23 Å, all at 6.41 Å and none at 6.46 Å)", "energy_meV_per_magnetic_atom": 7.6}, {"order": "spins opposed in 1/4 of the Co–Co pairs at 3.23 Å, none at 6.41 Å and half at 6.46 Å", "energy_meV_per_magnetic_atom": 26}, {"order": "spins opposed in half of the Co–Co pairs at 3.23 Å, none at 6.41 Å and none at 6.46 Å", "energy_meV_per_magnetic_atom": 72}, {"order": "spins opposed in all of the Co–Co pairs at 3.23 Å, none at 6.41 Å and none at 6.46 Å", "energy_meV_per_magnetic_atom": 76}]}, "structure": {"cell": {"a": 3.197, "c": 6.536}, "sites": [["Hf", "2g", 0, 0, 0.2417], ["Co", "1c", 0.5, 0.5, 0], ["Ir", "1d", 0.5, 0.5, 0.5]], "relaxed_in": "r²SCAN", "starting_structure": "a calculated one from the Alexandria database"}, "ground_state": {"method": "r²SCAN", "program": "dft", "energy_above_hull_meV_per_atom": 29}, "notes_on_the_results": {"notes": ["By their coarse meshes of k-points, the list's energies can be several meV off.", "The polarisation is averaged over about 0.1 eV, and is negative since it favours the minority spin.", "The crystal lies 29 meV per atom above another structure of this formula, one from the Materials Project in space group Fm-3m.", "Spins are parallel out to 6.39 Å, and opposed in all of the Co–Co pairs at 6.54 Å and in none at 7.15 Å.", "This is the lowest state found from eight collinear starts. The list's distances and energies, per Co, are from rougher runs with fewer k-points, on the structure relaxed from parallel spins. With the two compared states relaxed and with the full k-points, this state lies 10.2 meV per Co below parallel spins. The list leaves out further states, from +76 up.", "This order ends lower than in the list, after a relaxation that strains the crystal by up to 1.9%."]}}